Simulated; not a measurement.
{"formula": "MgS", "space_group": "Fm-3m", "property": "the elastic constants, and the bulk, shear and Young's moduli", "method": {"name": "small strains, starting from the crystal as relaxed in r²SCAN", "program": "our DFT code", "run_in": "r²SCAN", "as_run": ["Our DFT code strained the relaxed crystal, in r²SCAN."], "in_general": "The cell is strained slightly along each independent direction, its atoms are relaxed, and the elastic constants are read from the stresses, in the ground state's own method and magnetic order. The moduli are Hill's means for a dense polycrystal at 0 K. They say how a perfect crystal gives at first, and nothing of when it yields or breaks. Our DFT code, VASP or ABINIT gives the forces and stresses, and our own scripts fit the constants to them. Outside our DFT code they also relax the atoms, and they correct VASP's stress for its cutoff."}, "notes": ["Our DFT code strained the relaxed crystal, in r²SCAN."], "structure": {"cell": {"a": 5.204}, "sites": [["Mg", "4a", 0, 0, 0], ["S", "4b", 0.5, 0.5, 0.5]], "relaxed_in": "r²SCAN", "starting_structure": "a measured one from the Crystallography Open Database"}, "values": {"bulk_modulus_in_GPa": 80, "shear_modulus_in_GPa": 57, "Young's_modulus_in_GPa": 139}, "notes_on_the_results": {"notes": ["Elastic constants in GPa (atoms relaxed under strains of about 1%): C₁₁ = 151, C₁₂ = 44.0, C₄₄ = 60.2.", "A polycrystal, by Hill's mean: bulk modulus 79.7 GPa, shear modulus 57.5 GPa, Young's modulus 139 GPa, Poisson's ratio 0.21."]}, "run_times": {"this_calculation": ["Our DFT code, r²SCAN relaxation in a fixed cell for the elastic constants, 2 runs (2 atoms, 8×8×8 k-mesh, 1 step): 2 s each on 4 vCPUs (Intel Xeon)."]}}